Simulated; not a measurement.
{"property": "how strain changes a hop's barrier", "host": "anatase TiO2", "formula": "TiO2", "defect": "an interstitial Li", "symbol": "Li_i", "method": "Plane-wave PAW DFT, in a supercell of 162 sites with one k-point away from Γ, Gaussian smearing of 0.01 eV and no symmetry, at 0 K and without vibrations, dispersion or spin–orbit coupling. The starts are the lowest form and the highest saddle of the lowest path for long-range travel that a search with elastic bands had found in r²SCAN, without strain and with an older build. r²SCAN relaxed the atoms to 0.005 eV/Å without strain, and to 0.01 at each strain of the series. The saddle, to twice those forces, came from a minimum-mode search that tested its curvature and order once but not its ends, and was mostly followed by relaxations across that mode and our own Newton steps along it. HSE06 and PBEsol each moved the atoms again, without strain. Each method has its own lattice and elastic constants, and its cutoff's middle is 570 eV in r²SCAN, 510 eV in HSE06 and 510 eV in PBEsol. Each relaxed cell was searched for lower electronic states. A strained one starts from the unstrained structure and magnetic order, so another form may come lower under strain. Dipoles come from the stress less the perfect supercell's, averaged over the defect's own symmetry. Charged formation energies have Kumagai and Oba's correction, with r²SCAN's static permittivity and its slope in the strain. Their dipoles take the band edge's own slope, in place of the program's estimated offset. A barrier is a plain difference of energies.", "known_error": "This kind missed its check against measurements. The main methods missed five measured migration volumes, all small, by 93% of their mean size on average. Only one was in a host with a gap, germanium, where r²SCAN has the right sign but over twice the size. No saddle's anisotropy was checked. A migration volume can depend on the supercell's size, mostly in oxides and Ge. In r²SCAN a larger supercell changed 13 of 77 migration volumes by over 10% and 0.5 Å³, with a median of 19% among those. Ten of them were among the 32 in oxides, and two among the five in Ge.", "definitions": "Strain and stress are positive in tension. The conventional cell's a lies along x and its b in the plane of x and y, and tensors are listed as xx, yy, zz, yz, xz and xy. The elastic dipole is minus the formation energy's slope in the strain, with the atoms' chemical potentials fixed. The relaxation volume is that energy's slope in the pressure, where 1 Å³ is 6.24 meV/GPa. It's the crystal's change of volume at a fixed number of sites. An atom's listed neighbours are only its nearest, and may leave out bonds that are over about a tenth longer. A charged defect's values depend on where its electrons go, and have the Fermi level tied to the valence band's top unless they name the conduction band. Where a strain splits either edge, dipoles and slopes take its mean. The barrier is the saddle's energy over the lowest form's, which needn't lie beside it, and leaves out the defect's formation. The migration dipole is the saddle's less the mean over the lowest form's orientations, and a positive migration volume means that pressure raises the barrier. Under biaxial strain the crystal is a film on the named plane with a free face, and under uniaxial stress a bar along the named direction with free sides, both by linear elasticity. Slopes are for the printed orientation under each equivalent plane or direction. The series takes at each sign the one that lowers the energy most, as if the defect could turn, and does so for the form and the saddle separately, so it gives the easiest copy of this hop, which needn't be enough for long-range travel. The barrier's slopes hold only while a strain splits the lowest form's orientations by less than kT.", "notes": ["This host's static permittivity grows quickly under tension, and its inverse is extrapolated linearly, so charged states' values there are less sure.", "This charge needn't be the stable one at a given Fermi level."], "host_crystal": {"space_group": "I4_1/amd", "a_b_c_Å": {"r²SCAN": [3.777, 3.777, 9.581], "HSE06": [3.759, 3.759, 9.586], "PBEsol": [3.77, 3.77, 9.553]}, "volume_per_atom_Å3": {"r²SCAN": 11.39, "HSE06": 11.29, "PBEsol": 11.31}, "bulk_modulus_GPa": {"r²SCAN": 189, "HSE06": 201, "PBEsol": 181}, "elastic_constants_in_r²SCAN_GPa": {"C11": 363, "C12": 159, "C13": 152, "C33": 209, "C44": 51, "C66": 65}, "band_gap_eV": {"r²SCAN": 2.52, "HSE06": 3.71, "PBEsol": 2.1}, "gap_under_pressure_meV_per_GPa": {"r²SCAN": -3.4, "HSE06": -1.3, "PBEsol": -7.5}}, "lowest_form": {"charge": 1, "net_spin_μB": 0, "structure_in_r²SCAN": {"point_group_within_0.1_Å": "-42m", "in_words": "One Li lies between the sites, with 4 O at 1.87 to 1.88 Å.", "nearest_atoms_Å": ["Li 0.00 0.00 0.00", "O 1.83 0.00 0.41", "O 0.00 1.83 -0.39", "O 0.00 -1.83 -0.39", "O -1.83 0.00 0.40"]}, "Bader_charges_and_volumes_in_r²SCAN": "Li +0.88 e and 2.7 Å³; the perfect host's O -1.19 e and 13.6 Å³; the perfect host's Ti +2.37 e and 6.9 Å³", "elastic_dipole_eV": {"r²SCAN": [5.3, 5.3, 2.7, 0.0, 0.0, 0.0], "HSE06": [5.3, 5.3, 2.7, 0.0, 0.0, 0.0], "PBEsol": [5.2, 5.2, 2.7, 0.0, 0.0, 0.0]}, "relaxation_volume_Å3": {"r²SCAN": 3.0, "HSE06": 3.0, "PBEsol": 3.1}, "relaxation_volume_with_the_Fermi_level_at_the_conduction_band_Å3": {"r²SCAN": 2.5, "HSE06": 2.7, "PBEsol": 1.9}}, "saddle": {"charge": 1, "net_spin_μB": 0, "structure_in_r²SCAN": {"point_group_within_0.1_Å": "2/m", "in_words": "One Li lies between the sites, with 2 O at 1.88 Å, 4 O at 2.14 Å and 4 Ti at 2.55 to 2.56 Å.", "nearest_atoms_Å": ["Li 0.00 0.00 0.00", "O 0.00 0.98 -1.60", "O 0.00 -0.98 1.60", "O -1.77 0.93 0.76", "O 1.77 -0.93 -0.76", "O -1.77 -0.93 -0.76", "O 1.77 0.93 0.76", "Ti 1.99 1.00 -1.25", "Ti -1.99 -1.00 1.25", "Ti -1.99 0.99 -1.26", "Ti 1.99 -0.99 1.26"]}, "Bader_charges_and_volumes_in_r²SCAN": "Li +0.89 e and 2.7 Å³", "elastic_dipole_eV": {"r²SCAN": [9.3, 0.9, 4.1, -0.4, 0.0, 0.0], "HSE06": [9.4, 1.2, 3.9, -0.4, 0.0, 0.0], "PBEsol": [9.0, 0.7, 4.2, -0.4, 0.0, 0.0]}, "relaxation_volume_Å3": {"r²SCAN": 3.7, "HSE06": 3.5, "PBEsol": 3.9}, "relaxation_volume_with_the_Fermi_level_at_the_conduction_band_Å3": {"r²SCAN": 3.2, "HSE06": 3.3, "PBEsol": 2.7}}, "hop": {"largest_moves_between_its_ends": "Li by (0.0, 1.9, 2.4) Å", "barrier_eV": {"r²SCAN": 0.56, "HSE06": 0.58, "PBEsol": 0.51}, "migration_dipole_eV": {"r²SCAN": [4.0, -4.5, 1.4, -0.4, 0.0, 0.0], "HSE06": [4.0, -4.1, 1.2, -0.4, 0.0, 0.0], "PBEsol": [3.8, -4.5, 1.4, -0.4, 0.0, 0.0]}, "migration_volume_Å3": {"r²SCAN": 0.7, "HSE06": 0.6, "PBEsol": 0.8}, "slopes_of_the_barrier": {"meV_per_%_of_biaxial_strain": {"(0 0 1)": {"r²SCAN": 25, "HSE06": 17, "PBEsol": 28}}, "meV_per_%_of_strain_under_uniaxial_stress": {"[1 0 0]": {"r²SCAN": -40, "HSE06": -42, "PBEsol": -37}, "[0 1 0]": {"r²SCAN": 60, "HSE06": 56, "PBEsol": 60}}}, "classical_rates_with_an_assumed_prefactor_of_1e13_per_s": {"at_400_°C": {"log10_of_hops_per_s": {"r²SCAN": 8.8, "HSE06": 8.6, "PBEsol": 9.1}, "factor_at_1_GPa_of_pressure": {"r²SCAN": 0.93, "HSE06": 0.94, "PBEsol": 0.92}, "range_of_the_methods_in_decades": 0.5}}}, "agreement_of_the_methods": "Each of the defect's volumes and slopes has 3 methods. Of the 8 that aren't close to zero, they agree on every sign, and their range is a median 16% of the largest size.", "series_in_r²SCAN": {"hydrostatic_pressure": {"volume_change_%": [-1.5, 0.0, 1.5], "pressure_GPa": [2.9, 0.0, -2.78], "lowest_form": {"mean_distance_from_Li_to_its_4_nearest_O_Å": [1.869, 1.874, 1.88]}, "saddle": {"mean_distance_from_Li_to_its_2_nearest_O_Å": [1.865, 1.878, 1.892]}, "barrier_eV": [0.578, 0.565, 0.553]}, "biaxial_strain_on_(0 0 1)": {"strain_%": [-2.0, -1.0, 0.0, 1.0, 2.0], "stress_GPa": [-5.89, -2.97, 0.0, 3.04, 6.17], "volume_change_per_unit_strain": 0.54, "lowest_form": {"mean_distance_from_Li_to_its_4_nearest_O_Å": [1.848, 1.861, 1.874, 1.888, 1.903]}, "saddle": {"mean_distance_from_Li_to_its_2_nearest_O_Å": [1.925, 1.901, 1.878, 1.857, 1.838]}, "barrier_eV": [0.5, 0.537, 0.565, 0.587, 0.603]}, "uniaxial_stress_along_[1 0 0]_unless_another_is_named": {"strain_%": [-1.0, 0.0, 1.0], "stress_GPa": [-2.46, 0.0, 2.42], "volume_change_per_unit_strain": 0.22, "lowest_form": {"mean_distance_from_Li_to_its_4_nearest_O_Å": [1.874, 1.874, 1.886]}, "saddle": {"direction": ["[0 1 0]", null, "[1 0 0]"], "mean_distance_from_Li_to_its_2_nearest_O_Å": [1.888, 1.878, 1.87]}, "barrier_eV": [0.507, 0.565, 0.531]}}, "run_times": ["r²SCAN relaxation and search for lower states of the perfect supercell, in the DFT code (162 atoms): 199 s on 8 vCPUs (AMD EPYC).", "r²SCAN relaxation and search for lower states, in the DFT code (163 atoms): 266 s on 8 vCPUs (AMD EPYC).", "r²SCAN relaxations and searches for lower states under strain of the perfect supercell, in the DFT code, 4 runs (162 atoms): 384 to 749 s each on 8 vCPUs (AMD EPYC).", "r²SCAN relaxations and searches for lower states under strain, in the DFT code (163 atoms): 1,695 s on 8 vCPUs (AMD EPYC).", "r²SCAN saddle search and search for lower states, in the DFT code (163 atoms): 698 s on 8 vCPUs (AMD EPYC).", "r²SCAN saddle searches and searches for lower states under strain, in the DFT code (163 atoms): 1,703 s on 8 vCPUs (AMD EPYC).", "HSE06 relaxation and search for lower states of the perfect supercell, in the DFT code (162 atoms): 39 s on one H200.", "HSE06 relaxation and search for lower states, in the DFT code (163 atoms): 1,567 s on 16 vCPUs (Intel Xeon).", "HSE06 saddle search and search for lower states, in the DFT code (163 atoms): 1,384 s on 16 vCPUs (Intel Xeon).", "PBEsol relaxation and search for lower states of the perfect supercell, in the DFT code (162 atoms): 100 s on 8 vCPUs (AMD EPYC).", "PBEsol relaxation and search for lower states, in the DFT code (163 atoms): 141 s on 8 vCPUs (Intel Xeon).", "PBEsol saddle search and search for lower states, in the DFT code (163 atoms): 100 s on 8 vCPUs (AMD EPYC)."]}